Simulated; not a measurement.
{"formula": "Pd9Ag2Sb", "space_group": "P4/mmm", "property": "Mössbauer parameters", "of": {"nucleus": "121Sb"}, "method": {"name": "r²SCAN", "program": "dft", "known_error": "In our tests its isomer shifts missed 16 measured ones by 0.5 mm/s on average, and its quadrupole couplings missed 83 measured ones of various elements, three of them Sb's, by 10% in the median."}, "notes": ["The parameters are for atoms at rest. Velocities are for the γ ray of 37.13 keV. The coupling is eQVzz, for the ground level's tabulated quadrupole moment Q of −543 mb (Stone, IAEA, INDC(NDS)-0833, 2021).", "The isomer shift is against InSb, from the density at the nucleus by a straight line that is fitted to the measured shifts of 16 sites. In our tests that line put InSb itself at +0.47 mm/s, and not at zero. How well it ranks similar crystals hasn't been tested.", "Spin–orbit coupling is left out, which can move the gradients at and beside Sb. In our tests it moved some heavy elements' by next to nothing, and Bi's in Bi₂Se₃ by over half."], "values": {"sites": {"Sb": {"isomer_shift_mm_per_s": 0.81, "quadrupole_coupling_mm_per_s": 1.74, "Vzz_1e21_V_per_m2": -3.97, "asymmetry": 0, "Vzz_axis": "along c"}}}, "structure": {"cell": {"a": 4.041, "c": 11.531}, "sites": [["Pd", "1a", 0, 0, 0], ["Pd", "2e", 0, 0.5, 0.5], ["Pd", "2g", 0, 0, 0.3336], ["Pd", "4i", 0, 0.5, 0.1657], ["Ag", "2h", 0.5, 0.5, 0.3352], ["Sb", "1c", 0.5, 0.5, 0]], "relaxed_in": "r²SCAN", "starting_structure": "a calculated one from the Alexandria database"}, "ground_state": {"method": "r²SCAN", "program": "dft", "energy_above_hull_meV_per_atom": 29, "magnetic_order": "none"}, "notes_on_the_results": {"notes": ["By Löwdin's projections, Sb's valence shell holds 1.60 s and 3.09 p electrons, of which the p orbital along the axis of Vzz holds 1.05 electrons, and the two across it 1.02 each on average. These counts move charge from anions to cations, so they compare only between sites with like neighbours, and to about 0.03 electron. In our tests an imbalance of under 0.2 electron followed the gradient poorly. In a few test crystals an s electron was worth about −19 mm/s of shift, and a p electron +1."]}, "run_times": {"this_property": ["r²SCAN single point with electric field gradients (12 atoms, 968 k-points): 15 s on 16 vCPUs (Intel Xeon).", "r²SCAN single point with electric field gradients (12 atoms, 432 k-points): 55 s on 4 vCPUs (Intel Xeon).", "r²SCAN single point (12 atoms, 432 k-points): 86 s on 4 vCPUs (Intel Xeon).", "Together these used 13 vCPU-minutes."]}}